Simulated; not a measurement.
{"series": "on hydroxylated hexagonal La₂O₃(0001), with 10.0 OH per nm²: first M(C₅H₅)(NMe₂)₃ binds at O–H and loses NMe₂ as HNMe₂; and in this step the grafted group loses NMe₂ as HNMe₂ to another O–H", "what_changes": "the central atom M", "about": "These values are gathered from the members' own records, and the series may have further members that aren't given here. A pair of members is compared in the methods that have both. The methods disagree on it if two put it in opposite orders, each by more than any stated margin, and it's otherwise too close to tell if one is within that margin. Signs are counted likewise. A percentage is null where the mean size is within the margin. Agreement between methods doesn't show that they're right.", "quantities": [{"quantity": "the barrier from the lowest earlier minimum on the surface to the saddle, in eV", "methods_and_checks": ["Plane-wave PAW DFT on slabs in the DFT code, with no zero-point terms. A learned potential proposed the structures, r²SCAN+rVV10 converged them, and any other method is a single point on those. This sort of step missed our check against measurements. Against 4 measured apparent activation energies, of silanes with silica's OH and of water with Al–CH₃, with zero-point terms added, r²SCAN+rVV10 was off by 0.27 eV on average (31% of their mean size), and too low in 2. On the same structures the error was 0.26 eV (30%) in HSE06-D3(BJ), 0.28 eV (33%) in rev-vdW-DF2, 0.48 eV (56%) in RPBE. Of 5 differences over 0.3 eV between those cases, r²SCAN+rVV10 had the right sign in 3, and was off by 0.45 eV (55%) on average. One reference was measured in supercritical CO₂, and one is our slope through two measured rates. No barrier of a metal precursor, or on a nitride, was checked. As a rough test of energies, one molecule's ligand exchanges in r²SCAN+rVV10 released this share of a whole cycle's measured heat, which includes the film's condensation: 72% for Al₂O₃. RPBE has no dispersion term, so can put a state that dispersion binds, as it does a large adsorbed molecule, far too high. The methods' agreement is therefore also counted without it."], "members": [{"member": "Hf", "r²SCAN+rVV10": 0.24, "HSE06-D3(BJ)": 0.31, "rev-vdW-DF2": 0.21, "RPBE": 0.27, "ωB97M-V": 0.35}, {"member": "Zr", "note": "Its own record lists a doubt. Its step draws two distant sites together, and its energies may be far lower at a closer pair. Its largest rise ends at a product far above its lowest.", "r²SCAN+rVV10": 0.21, "HSE06-D3(BJ)": 0.27, "rev-vdW-DF2": 0.18, "RPBE": 0.46, "ωB97M-V": 0.32}], "agreement": {"margin": 0.03, "all methods but RPBE": {"on_each_member's_sign": {"agree": 2, "disagree": 0}, "on_each_pair's_order": {"agree": 0, "disagree": 0, "too_close_to_tell": 1}}, "all methods": {"on_each_member's_sign": {"agree": 2, "disagree": 0}, "on_each_pair's_order": {"agree": 0, "disagree": 1}}, "HSE06-D3(BJ) against r²SCAN+rVV10": {"on_each_member's_sign": {"agree": 2, "disagree": 0}, "on_each_pair's_order": {"agree": 0, "disagree": 0, "too_close_to_tell": 1}, "mean_difference": 0.065, "mean_absolute_difference_as_percent_of_the_mean_size": 28.9, "mean_absolute_difference_in_changes_between_members_as_percent_of_their_mean_size": null}, "rev-vdW-DF2 against r²SCAN+rVV10": {"on_each_member's_sign": {"agree": 2, "disagree": 0}, "on_each_pair's_order": {"agree": 0, "disagree": 0, "too_close_to_tell": 1}, "mean_difference": -0.03, "mean_absolute_difference_as_percent_of_the_mean_size": 13.3, "mean_absolute_difference_in_changes_between_members_as_percent_of_their_mean_size": null}, "ωB97M-V against r²SCAN+rVV10": {"on_each_member's_sign": {"agree": 2, "disagree": 0}, "on_each_pair's_order": {"agree": 0, "disagree": 0, "too_close_to_tell": 1}, "mean_difference": 0.11, "mean_absolute_difference_as_percent_of_the_mean_size": 48.9, "mean_absolute_difference_in_changes_between_members_as_percent_of_their_mean_size": null}, "RPBE against r²SCAN+rVV10": {"on_each_member's_sign": {"agree": 2, "disagree": 0}, "on_each_pair's_order": {"agree": 0, "disagree": 0, "too_close_to_tell": 1}, "mean_difference": 0.14, "mean_absolute_difference_as_percent_of_the_mean_size": 62.2, "mean_absolute_difference_in_changes_between_members_as_percent_of_their_mean_size": null}}}, {"quantity": "the largest rise on the whole way from the reactants to the products, any desorption included, in eV", "methods_and_checks": ["Plane-wave PAW DFT on slabs in the DFT code, with no zero-point terms. A learned potential proposed the structures, r²SCAN+rVV10 converged them, and any other method is a single point on those. This sort of step missed our check against measurements. Against 4 measured apparent activation energies, of silanes with silica's OH and of water with Al–CH₃, with zero-point terms added, r²SCAN+rVV10 was off by 0.27 eV on average (31% of their mean size), and too low in 2. On the same structures the error was 0.26 eV (30%) in HSE06-D3(BJ), 0.28 eV (33%) in rev-vdW-DF2, 0.48 eV (56%) in RPBE. Of 5 differences over 0.3 eV between those cases, r²SCAN+rVV10 had the right sign in 3, and was off by 0.45 eV (55%) on average. One reference was measured in supercritical CO₂, and one is our slope through two measured rates. No barrier of a metal precursor, or on a nitride, was checked. As a rough test of energies, one molecule's ligand exchanges in r²SCAN+rVV10 released this share of a whole cycle's measured heat, which includes the film's condensation: 72% for Al₂O₃. RPBE has no dispersion term, so can put a state that dispersion binds, as it does a large adsorbed molecule, far too high. The methods' agreement is therefore also counted without it."], "members": [{"member": "Hf", "r²SCAN+rVV10": 0.66, "HSE06-D3(BJ)": 0.61, "rev-vdW-DF2": 0.52, "RPBE": 0.27, "ωB97M-V": 0.73}, {"member": "Zr", "note": "Its own record lists a doubt. Its step draws two distant sites together, and its energies may be far lower at a closer pair. Its largest rise ends at a product far above its lowest.", "r²SCAN+rVV10": 0.71, "HSE06-D3(BJ)": 0.65, "rev-vdW-DF2": 0.56, "RPBE": 0.46, "ωB97M-V": 0.77}], "agreement": {"margin": 0.03, "all methods but RPBE": {"on_each_member's_sign": {"agree": 2, "disagree": 0}, "on_each_pair's_order": {"agree": 1, "disagree": 0}}, "all methods": {"on_each_member's_sign": {"agree": 2, "disagree": 0}, "on_each_pair's_order": {"agree": 1, "disagree": 0}}, "HSE06-D3(BJ) against r²SCAN+rVV10": {"on_each_member's_sign": {"agree": 2, "disagree": 0}, "on_each_pair's_order": {"agree": 1, "disagree": 0}, "mean_difference": -0.055, "mean_absolute_difference_as_percent_of_the_mean_size": 8.0, "mean_absolute_difference_in_changes_between_members_as_percent_of_their_mean_size": 20.0}, "rev-vdW-DF2 against r²SCAN+rVV10": {"on_each_member's_sign": {"agree": 2, "disagree": 0}, "on_each_pair's_order": {"agree": 1, "disagree": 0}, "mean_difference": -0.145, "mean_absolute_difference_as_percent_of_the_mean_size": 21.2, "mean_absolute_difference_in_changes_between_members_as_percent_of_their_mean_size": 20.0}, "ωB97M-V against r²SCAN+rVV10": {"on_each_member's_sign": {"agree": 2, "disagree": 0}, "on_each_pair's_order": {"agree": 1, "disagree": 0}, "mean_difference": 0.065, "mean_absolute_difference_as_percent_of_the_mean_size": 9.5, "mean_absolute_difference_in_changes_between_members_as_percent_of_their_mean_size": 20.0}, "RPBE against r²SCAN+rVV10": {"on_each_member's_sign": {"agree": 2, "disagree": 0}, "on_each_pair's_order": {"agree": 1, "disagree": 0}, "mean_difference": -0.32, "mean_absolute_difference_as_percent_of_the_mean_size": 46.7, "mean_absolute_difference_in_changes_between_members_as_percent_of_their_mean_size": 280.0}}}, {"quantity": "the reaction energy, in eV", "methods_and_checks": ["Plane-wave PAW DFT on slabs in the DFT code, with no zero-point terms. A learned potential proposed the structures, r²SCAN+rVV10 converged them, and any other method is a single point on those. This sort of step missed our check against measurements. Against 4 measured apparent activation energies, of silanes with silica's OH and of water with Al–CH₃, with zero-point terms added, r²SCAN+rVV10 was off by 0.27 eV on average (31% of their mean size), and too low in 2. On the same structures the error was 0.26 eV (30%) in HSE06-D3(BJ), 0.28 eV (33%) in rev-vdW-DF2, 0.48 eV (56%) in RPBE. Of 5 differences over 0.3 eV between those cases, r²SCAN+rVV10 had the right sign in 3, and was off by 0.45 eV (55%) on average. One reference was measured in supercritical CO₂, and one is our slope through two measured rates. No barrier of a metal precursor, or on a nitride, was checked. As a rough test of energies, one molecule's ligand exchanges in r²SCAN+rVV10 released this share of a whole cycle's measured heat, which includes the film's condensation: 72% for Al₂O₃. RPBE has no dispersion term, so can put a state that dispersion binds, as it does a large adsorbed molecule, far too high. The methods' agreement is therefore also counted without it."], "members": [{"member": "Hf", "r²SCAN+rVV10": 0.43, "HSE06-D3(BJ)": 0.44, "rev-vdW-DF2": 0.25, "RPBE": -1.12, "ωB97M-V": 0.5}, {"member": "Zr", "note": "Its own record lists a doubt. Its step draws two distant sites together, and its energies may be far lower at a closer pair. Its largest rise ends at a product far above its lowest.", "r²SCAN+rVV10": -0.08, "HSE06-D3(BJ)": -0.07, "rev-vdW-DF2": -0.18, "RPBE": -1.07, "ωB97M-V": -0.08}], "agreement": {"margin": 0.03, "all methods but RPBE": {"on_each_member's_sign": {"agree": 2, "disagree": 0}, "on_each_pair's_order": {"agree": 1, "disagree": 0}}, "all methods": {"on_each_member's_sign": {"agree": 1, "disagree": 1}, "on_each_pair's_order": {"agree": 0, "disagree": 1}}, "HSE06-D3(BJ) against r²SCAN+rVV10": {"on_each_member's_sign": {"agree": 2, "disagree": 0}, "on_each_pair's_order": {"agree": 1, "disagree": 0}, "mean_difference": 0.01, "mean_absolute_difference_as_percent_of_the_mean_size": 3.9, "mean_absolute_difference_in_changes_between_members_as_percent_of_their_mean_size": 0.0}, "rev-vdW-DF2 against r²SCAN+rVV10": {"on_each_member's_sign": {"agree": 2, "disagree": 0}, "on_each_pair's_order": {"agree": 1, "disagree": 0}, "mean_difference": -0.14, "mean_absolute_difference_as_percent_of_the_mean_size": 54.9, "mean_absolute_difference_in_changes_between_members_as_percent_of_their_mean_size": 15.7}, "ωB97M-V against r²SCAN+rVV10": {"on_each_member's_sign": {"agree": 2, "disagree": 0}, "on_each_pair's_order": {"agree": 1, "disagree": 0}, "mean_difference": 0.035, "mean_absolute_difference_as_percent_of_the_mean_size": 13.7, "mean_absolute_difference_in_changes_between_members_as_percent_of_their_mean_size": 13.7}, "RPBE against r²SCAN+rVV10": {"on_each_member's_sign": {"agree": 1, "disagree": 1}, "on_each_pair's_order": {"agree": 0, "disagree": 1}, "mean_difference": -1.27, "mean_absolute_difference_as_percent_of_the_mean_size": 498.0, "mean_absolute_difference_in_changes_between_members_as_percent_of_their_mean_size": 109.8}}}]}